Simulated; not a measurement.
{"formula": "BiTaF8", "space_group": "P2_1/m", "property": "electronic permittivity and Born charges", "method": {"name": "HSE06 perturbation theory, with the ions held, on the structure from r²SCAN+rVV10", "program": "dft", "known_error": "In our tests of HSE06 on 19 crystals without moments, the electronic permittivity was typically 2% from the measured one, and at worst 35% too low."}, "notes": ["The indices and the reflectance, at normal incidence, hold well below the gap and above the vibrations, and the polarisability is by Clausius and Mossotti's relation. A single permittivity is a mean over directions, and the single index and the reflectance follow from the mean electronic permittivity. The principal indices are listed lowest first, and the birefringence is their spread.", "Tensors have x along a and y in the plane of a and b, and a Born tensor is that of the atom at its site's listed position, with a row for each direction of the field. An element's sites are numbered in the structure's order.", "The structure's stability wasn't tested in HSE06.", "The values leave out spin–orbit coupling.", "The remaining notes are on the crystal's structure and ground state.", "Without spin–orbit coupling, the gap in r²SCAN+rVV10 of a compound of Pb, Bi or Po can be far wider than the real one, as it is in PbTe and Bi₂Te₃.", "With spin–orbit coupling a gap in r²SCAN+rVV10 is usually too narrow, so it needn't be nearer the real one than the gap without."], "values": {"electronic_permittivity": 2.47, "refractive_index": 1.57, "principal_refractive_indices": [1.544, 1.557, 1.616], "birefringence": 0.072, "reflectance_below_the_gap": 0.05, "electronic_polarisability_Å3_per_formula_unit": 11.5, "electronic_permittivity_tensor": [[2.39, 0, -0.02], [0, 2.61, 0], [-0.02, 0, 2.42]], "born_charges_e": [{"site": "Bi", "mean": 4.37, "tensor": [[3.87, 0, -0.31], [0, 5.35, 0], [-0.06, 0, 3.89]]}, {"site": "Ta", "mean": 5.5, "tensor": [[5.49, 0, 0.35], [0, 5.3, 0], [-0.08, 0, 5.71]]}, {"site": "F1", "mean": -0.99, "tensor": [[-1.64, 0, 0.43], [0, -0.51, 0], [0.47, 0, -0.81]]}, {"site": "F2", "mean": -1.22, "tensor": [[-1.43, 0, -0.92], [0, -0.56, 0], [-0.76, 0, -1.67]]}, {"site": "F3", "mean": -1.38, "tensor": [[-0.76, 0, -0.63], [0, -0.55, 0], [-0.8, 0, -2.83]]}, {"site": "F4", "mean": -1.29, "tensor": [[-1.86, 0, 0.85], [0, -0.7, 0], [1.03, 0, -1.32]]}, {"site": "F5", "mean": -1.3, "tensor": [[-1.05, 0.38, -0.07], [0.66, -2.1, -0.48], [-0.08, -0.29, -0.75]]}, {"site": "F6", "mean": -1.19, "tensor": [[-0.78, 0.39, 0.18], [0.47, -2.07, -0.33], [0.17, -0.27, -0.73]]}]}, "structure": {"cell": {"a": 6.305, "b": 6.737, "c": 7.089, "beta": 104.58}, "sites": [["Bi", "2e", 0.0712, 0.25, 0.4247], ["Ta", "2e", 0.6896, 0.25, 0.8152], ["F", "2e", 0.4525, 0.25, 0.9244], ["F", "2e", 0.5016, 0.25, 0.5605], ["F", "2e", 0.8842, 0.25, 0.0727], ["F", "2e", 0.9575, 0.25, 0.7157], ["F", "4f", 0.196, 0.5338, 0.6097], ["F", "4f", 0.2777, 0.029, 0.2019]], "relaxed_in": "r²SCAN+rVV10", "starting_structure": "a guess, made by putting other elements into another crystal's structure, and relaxing or resizing it with learned potentials"}, "ground_state": {"method": "r²SCAN+rVV10", "program": "dft", "energy_above_hull_meV_per_atom": 10, "magnetic_order": "none"}, "notes_on_the_results": {"notes": ["Light that passes straight through the layers has indices of 1.556 and 1.616, which differ by 0.060."]}, "run_times": {"this_property": ["HSE06 single point (20 atoms, 12 k-points): 14 s on 16 vCPUs (AMD EPYC).", "HSE06 DFPT permittivity and Born charges with their ground state (20 atoms, 12 k-points, further k-points of its own for the field's response): 73 s on 16 vCPUs (AMD EPYC).", "Together these used 23 vCPU-minutes."]}}